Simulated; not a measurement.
{"material": "amorphous SiO₂/largely crystalline HfO₂ with an oxide layer of 75% V and 25% Ti", "family": "dipole layers between amorphous silica and largely crystalline hafnia", "design": {"dopant": "V", "codopant": "Ti", "share": 25}, "added_cations_1e14_per_cm2": {"Ti": 1.81, "V": 5.44}, "method": "Learned potentials made this structure. NEP89 quenched the two films, and PET-MAD relaxed them, and then, with every mass set to 25 u, melted the middle of the stack at 5000 K, held it at 3200 K for 4.5 ps, cooled it to 1400 K in 9 ps and then to 100 K, and relaxed it. r²SCAN at 500 eV (PAW, Γ point, dipole correction) then relaxed it for up to 12 steps, towards 0.12 eV/Å. Atoms tagged 0 stayed where the potentials put them, and those tagged 2 moved as one body. The undoped stacks' and crystalline oxides' values were calculated beforehand in the DFT code, with the same PAW files. A threshold shift is the vacuum step of a blank, which is the same stack with a layer of HfO₂, less this stack's.", "check_against_measurements": "This method missed its check: for six elements, differences between mean shifts were 0.32 V off, where 0.25 was allowed and predicting no change gives 0.44. That supports a large change's direction, and not its size. The other quantities are unchecked. Measured with Ti alone, in other stacks: about +0.25 V for 1 nm of its oxide (Maeng et al., Applied Physics Letters 96, 082905, 2010). No measured shift was compared for V.", "limits": "There is no silicon channel, gate metal or fixed charge, and the layer was put at the interface by hand. The potentials have no explicit long-range electrostatics. PET-MAD's energies favour large dipoles more than r²SCAN's do, so it probably exaggerates differences between layers. The slab's free faces can set its gap. The melt's height is fixed by an assumed volume for each oxide, which the added thickness mostly repeats.", "note": "This is one small glass. Its step scatters from glass to glass by 0.6 to 1.2 V, depending on the layer, so only the mean of many is a prediction. A state's shares are as the DFT code divides it among the atoms, and another division would give other shares.", "zero_of_the_shifts": "The blank only adds HfO₂ to HfO₂, which should shift nothing, yet its vacuum step lies 0.26 ± 0.05 V from that of the stack with no layer, for an unknown cause. So the zero of these shifts is unsure by about that much, and those from the blank were mostly more negative than the measured ones. This layer's mean shift is negative from the blank and positive from the stack with no layer, so the calculation doesn't show which way it moves a threshold.", "threshold_shift_of_all_cells_V": {"mean": -0.222, "standard_error": 0.061, "cells": 125, "mean_from_the_stack_with_no_layer": 0.061}, "r2SCAN": {"vacuum_step_hafnia_less_silica_eV": -1.452, "slab_gap_eV": 2.144, "highest_filled_state_shares": {"Si": 0.0, "O": 0.94, "Hf": 0.06, "V": 0.0, "Ti": 0.0}, "lowest_empty_state_shares": {"Si": 0.0, "O": 0.24, "Hf": 0.04, "V": 0.7, "Ti": 0.02}, "threshold_shift_V": -0.175, "largest_force_left_eV_per_angstrom": 0.076, "dopants": {"Ti": {"effective_coordination_number": 3.97, "oxygen_bond_angstrom": 1.831, "share_of_its_oxygens_on_Si": 0.25, "share_of_its_oxygens_on_Hf": 0.38}, "V": {"effective_coordination_number": 3.9, "oxygen_bond_angstrom": 1.725, "share_of_its_oxygens_on_Si": 0.12, "share_of_its_oxygens_on_Hf": 0.76}}, "Si_O_Si_bridges": 45, "oxygens_on_one_Si": 6, "O_O_bonds": 0}, "structure_from_the_learned_potentials": {"cell_angstrom": [10.5, 10.5, 30.0], "elements": "Si Si O O Si O O Si O Si Si Si O O O O Si Si O O O O Si O O O O O Si O Si O O O O O Si O Si O Si O O O O O O O O O Si O Si Si Si Si O Si O O O O O Si Si O O O O O O Si O O O O O O Hf O O O O O Hf O O Hf O Hf O O Hf O O O Hf Hf O Hf Hf O O Hf O O O O Hf Hf O Hf Hf Hf O O O O Hf O O O O O O O Hf O Hf Hf O O Hf O O O O Hf Hf Hf O Hf O O O V O O V Ti O O V O O Ti O O O O O O O O O V O V V O O", "tags": "100111101110010111010010101001011010100111000111111010001110000100111010112212212112222221111121121222211212222121211112221111112122212121211122111111111111111111111111111", "positions_angstrom": [[6.393, 6.398, 12.954], [10.06, 7.42, 6.468], [2.42, 7.739, 7.606], [3.506, 8.104, 9.954], [7.101, 3.0, 14.08], [0.834, 3.568, 9.633], [4.096, 4.398, 10.176], [6.4, 3.985, 7.014], [5.678, 10.047, 10.909], [0.771, 0.968, 12.068], [7.055, 2.473, 11.737], [7.18, 6.887, 6.162], [9.618, 8.591, 7.52], [1.399, 1.133, 13.53], [2.889, 2.609, 8.531], [0.52, 9.286, 9.681], [10.265, 3.612, 10.827], [7.606, 4.244, 9.787], [6.654, 5.325, 6.072], [10.147, 5.085, 11.534], [2.307, 5.9, 5.811], [6.117, 7.909, 5.431], [4.001, 4.925, 11.698], [0.992, 3.598, 7.005], [0.021, 2.38, 11.82], [8.722, 7.001, 5.602], [9.471, 7.674, 11.25], [6.251, 1.048, 8.578], [8.091, 9.01, 7.885], [5.476, 5.182, 12.373], [3.432, 8.661, 8.457], [1.83, 0.713, 10.823], [5.376, 1.282, 15.569], [0.709, 1.144, 8.452], [6.433, 3.419, 10.564], [4.889, 4.062, 7.584], [8.92, 6.174, 11.53], [2.571, 5.163, 8.285], [4.986, 8.916, 6.056], [1.464, 8.144, 11.792], [1.49, 0.052, 9.359], [10.265, 10.161, 12.021], [0.806, 8.001, 5.564], [0.138, 6.085, 7.229], [6.625, 2.439, 6.433], [7.948, 3.48, 12.707], [7.6, 1.167, 10.954], [8.006, 6.171, 12.888], [8.886, 3.318, 10.062], [7.886, 5.738, 10.339], [3.012, 7.882, 11.484], [2.778, 10.134, 8.449], [0.122, 8.803, 11.191], [1.266, 2.675, 8.34], [3.678, 4.028, 8.651], [6.469, 0.862, 6.954], [3.256, 6.34, 11.816], [5.446, 9.187, 12.282], [5.96, 6.622, 14.52], [7.447, 4.266, 8.214], [7.717, 10.283, 6.898], [4.834, 8.659, 7.662], [3.55, 8.438, 5.37], [6.801, 0.209, 9.92], [1.484, 5.181, 7.059], [7.299, 7.582, 7.648], [7.708, 10.353, 16.035], [7.801, 9.542, 9.384], [7.726, 3.989, 20.988], [5.354, 0.035, 6.029], [3.86, 8.908, 12.404], [2.321, 7.546, 5.992], [5.275, 9.411, 16.542], [1.406, 4.116, 17.186], [3.719, 4.34, 24.579], [6.164, 7.834, 24.627], [8.371, 2.55, 18.982], [6.484, 6.082, 22.815], [7.601, 0.835, 23.095], [10.449, 9.549, 18.916], [3.763, 6.079, 22.619], [3.274, 2.68, 18.269], [7.844, 7.926, 20.999], [9.018, 9.582, 22.618], [7.601, 4.334, 23.101], [8.972, 7.835, 24.576], [3.718, 0.835, 24.57], [2.352, 7.832, 23.097], [6.159, 0.83, 24.62], [3.322, 2.602, 20.384], [2.523, 0.846, 21.03], [5.026, 1.265, 20.299], [9.033, 9.534, 20.436], [3.85, 7.411, 16.173], [8.965, 0.837, 24.571], [5.989, 2.885, 17.942], [9.236, 9.568, 17.158], [10.266, 6.082, 24.204], [8.333, 0.876, 20.95], [2.352, 4.334, 23.101], [5.017, 9.58, 24.198], [6.483, 2.585, 22.813], [1.238, 9.583, 22.817], [4.84, 3.045, 16.432], [9.04, 4.689, 16.658], [6.163, 4.33, 24.63], [0.38, 6.349, 18.245], [9.011, 2.588, 22.619], [5.015, 6.081, 24.206], [2.349, 0.834, 23.099], [3.762, 2.59, 22.62], [3.832, 5.842, 20.493], [7.604, 7.832, 23.1], [6.46, 2.726, 19.81], [1.233, 6.082, 22.81], [10.387, 7.62, 20.628], [6.256, 6.832, 17.292], [1.767, 8.107, 17.212], [9.425, 2.834, 20.5], [8.97, 4.34, 24.576], [3.765, 9.58, 22.614], [1.232, 2.583, 22.809], [2.814, 9.576, 18.967], [0.402, 6.334, 15.72], [2.469, 4.322, 21.008], [8.407, 6.21, 19.254], [3.236, 9.464, 16.913], [10.462, 9.93, 15.673], [10.264, 9.582, 24.206], [6.722, 7.643, 19.178], [0.914, 7.83, 24.626], [0.908, 0.834, 24.628], [5.014, 2.583, 24.205], [0.836, 2.407, 19.293], [0.912, 4.33, 24.627], [10.22, 4.79, 20.588], [3.721, 7.833, 24.569], [1.491, 8.013, 19.263], [10.263, 2.583, 24.203], [2.224, 6.092, 16.84], [4.875, 3.944, 20.27], [4.01, 9.913, 20.535], [6.488, 9.581, 22.807], [9.011, 6.085, 22.618], [5.624, 6.417, 20.175], [1.573, 2.506, 17.764], [6.192, 2.009, 13.07], [3.087, 3.883, 12.58], [9.784, 6.242, 16.929], [1.349, 0.474, 15.264], [6.005, 9.755, 13.708], [8.825, 7.684, 16.812], [5.201, 6.396, 16.093], [0.205, 1.948, 16.501], [4.277, 5.029, 16.714], [9.812, 3.298, 15.685], [5.377, 9.005, 19.548], [3.042, 2.86, 15.245], [2.851, 6.354, 18.804], [2.62, 9.738, 15.08], [8.348, 2.485, 15.004], [2.59, 5.406, 14.792], [6.14, 7.734, 12.079], [2.267, 0.817, 16.974], [6.114, 3.837, 15.042], [6.137, 10.301, 15.407], [2.752, 7.837, 20.94], [2.27, 3.914, 14.169], [9.325, 6.209, 20.655], [7.909, 9.382, 18.798], [0.519, 3.752, 14.368]]}, "structure_after_r2SCAN": {"cell_angstrom": [10.5, 10.5, 30.0], "elements": "Si Si O O Si O O Si O Si Si Si O O O O Si Si O O O O Si O O O O O Si O Si O O O O O Si O Si O Si O O O O O O O O O Si O Si Si Si Si O Si O O O O O Si Si O O O O O O Si O O O O O O Hf O O O O O Hf O O Hf O Hf O O Hf O O O Hf Hf O Hf Hf O O Hf O O O O Hf Hf O Hf Hf Hf O O O O Hf O O O O O O O Hf O Hf Hf O O Hf O O O O Hf Hf Hf O Hf O O O V O O V Ti O O V O O Ti O O O O O O O O O V O V V O O", "tags": "100111101110010111010010101001011010100111000111111010001110000100111010112212212112222221111121121222211212222121211112221111112122212121211122111111111111111111111111111", "positions_angstrom": [[6.54, 6.344, 12.852], [10.06, 7.42, 6.468], [2.42, 7.739, 7.606], [3.535, 8.075, 9.945], [7.239, 2.918, 14.078], [0.876, 3.554, 9.645], [4.169, 4.408, 10.136], [6.4, 3.985, 7.014], [5.714, 10.016, 10.872], [0.858, 0.932, 12.05], [7.108, 2.474, 11.731], [7.18, 6.887, 6.162], [9.618, 8.591, 7.52], [1.601, 1.051, 13.463], [2.889, 2.609, 8.531], [0.565, 9.269, 9.683], [10.32, 3.565, 10.843], [7.678, 4.228, 9.772], [6.654, 5.325, 6.072], [10.256, 5.043, 11.53], [2.307, 5.9, 5.811], [6.117, 7.909, 5.431], [4.091, 4.877, 11.671], [0.992, 3.598, 7.005], [0.087, 2.337, 11.839], [8.722, 7.001, 5.602], [9.584, 7.644, 11.232], [6.251, 1.048, 8.578], [8.091, 9.01, 7.885], [5.563, 5.153, 12.331], [3.432, 8.661, 8.457], [1.886, 0.704, 10.791], [5.969, 1.144, 15.52], [0.709, 1.144, 8.452], [6.502, 3.433, 10.567], [4.889, 4.062, 7.584], [9.052, 6.143, 11.481], [2.571, 5.163, 8.285], [4.986, 8.916, 6.056], [1.566, 8.15, 11.816], [1.499, 0.051, 9.344], [10.346, 10.136, 12.034], [0.806, 8.001, 5.564], [0.138, 6.085, 7.229], [6.625, 2.439, 6.433], [8.061, 3.423, 12.701], [7.627, 1.161, 10.941], [8.142, 6.105, 12.824], [8.944, 3.285, 10.06], [8.018, 5.722, 10.288], [3.097, 7.821, 11.487], [2.778, 10.134, 8.449], [0.219, 8.782, 11.2], [1.266, 2.675, 8.34], [3.678, 4.028, 8.651], [6.469, 0.862, 6.954], [3.292, 6.263, 11.815], [5.58, 9.103, 12.215], [6.218, 6.564, 14.431], [7.447, 4.266, 8.214], [7.717, 10.283, 6.898], [4.834, 8.659, 7.662], [3.55, 8.438, 5.37], [6.825, 0.211, 9.905], [1.484, 5.181, 7.059], [7.299, 7.582, 7.648], [8.132, 9.957, 15.883], [7.836, 9.55, 9.382], [8.254, 3.593, 20.83], [5.354, 0.035, 6.029], [4.01, 8.788, 12.407], [2.321, 7.546, 5.992], [5.628, 9.21, 16.412], [1.889, 3.75, 17.169], [4.288, 3.942, 24.43], [6.733, 7.436, 24.478], [8.843, 2.111, 18.815], [7.053, 5.684, 22.666], [8.17, 0.436, 22.946], [10.948, 9.192, 18.777], [4.332, 5.681, 22.469], [3.73, 2.259, 18.145], [8.394, 7.489, 20.838], [9.586, 9.184, 22.469], [8.17, 3.935, 22.952], [9.54, 7.436, 24.426], [4.287, 0.437, 24.421], [2.921, 7.433, 22.947], [6.728, 0.432, 24.47], [3.852, 2.21, 20.249], [3.056, 0.452, 20.877], [5.551, 0.888, 20.1], [9.551, 9.138, 20.286], [4.293, 7.05, 16.135], [9.534, 0.438, 24.422], [6.442, 2.7, 17.823], [9.683, 9.217, 17.029], [10.834, 5.684, 24.055], [8.893, 0.484, 20.816], [2.921, 3.935, 22.952], [5.586, 9.182, 24.049], [7.052, 2.186, 22.663], [1.806, 9.185, 22.668], [5.116, 2.744, 16.467], [9.442, 4.322, 16.621], [6.732, 3.931, 24.481], [0.866, 5.986, 18.164], [9.58, 2.189, 22.469], [5.584, 5.682, 24.057], [2.918, 0.436, 22.95], [4.331, 2.192, 22.471], [4.347, 5.463, 20.345], [8.173, 7.434, 22.951], [6.955, 2.374, 19.648], [1.802, 5.683, 22.66], [10.927, 7.241, 20.507], [6.68, 6.428, 17.122], [2.155, 7.767, 17.063], [9.908, 2.408, 20.334], [9.538, 3.942, 24.427], [4.334, 9.182, 22.465], [1.801, 2.184, 22.66], [3.387, 9.175, 18.782], [0.777, 5.959, 15.662], [2.987, 3.934, 20.853], [8.958, 5.832, 19.062], [3.598, 9.106, 16.706], [10.872, 9.62, 15.513], [10.833, 9.183, 24.056], [7.256, 7.225, 19.014], [1.483, 7.432, 24.477], [1.477, 0.436, 24.479], [5.583, 2.184, 24.056], [1.247, 1.996, 19.176], [1.481, 3.932, 24.477], [10.722, 4.401, 20.431], [4.29, 7.435, 24.42], [2.009, 7.665, 19.141], [10.832, 2.185, 24.054], [2.637, 5.742, 16.763], [5.376, 3.573, 20.163], [4.544, 9.513, 20.379], [7.057, 9.183, 22.658], [9.58, 5.686, 22.469], [6.145, 5.981, 19.946], [1.955, 2.127, 17.642], [6.233, 2.035, 13.058], [3.261, 3.714, 12.485], [10.201, 5.877, 16.903], [1.72, 0.209, 15.128], [6.249, 9.672, 13.598], [9.261, 7.331, 16.73], [5.6, 5.962, 15.964], [0.538, 1.652, 16.423], [4.562, 4.688, 16.721], [10.048, 2.944, 15.582], [5.98, 8.593, 19.544], [3.368, 2.502, 15.122], [3.306, 6.027, 18.705], [3.008, 9.514, 14.877], [8.502, 2.275, 14.907], [2.968, 5.067, 14.733], [6.285, 7.665, 11.958], [2.619, 0.471, 16.858], [6.333, 3.836, 15.074], [6.546, 10.081, 15.305], [3.302, 7.492, 20.802], [2.552, 3.596, 14.11], [9.863, 5.825, 20.494], [8.405, 9.024, 18.666], [0.799, 3.515, 14.361]]}, "run_times": ["melt and quench of 2 cells with the learned potential PET-MAD, 64 runs (171 atoms): 2,806 to 5,474 s each on 4 vCPUs (AMD EPYC, Intel Xeon).", "r²SCAN relaxation, 127 runs (171 atoms): 115 to 875 s each on 16 vCPUs (AMD EPYC, Intel Xeon).", "HSE06 single point, 4 runs (171 atoms): 516 to 1,240 s each on 16 vCPUs (AMD EPYC, Intel Xeon)."]}